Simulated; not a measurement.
{"formula": "CuNpO4", "space_group": "P2_1/c", "property": "magnetic ground state among collinear orders", "method": {"name": "r²SCAN", "program": "dft", "known_error": "On compounds of Ce, Yb and the actinides in our tests, it told rightly whether a magnet has a net moment or is an antiferromagnet in 29 of 41, and gave moments to 30 of 43 that have no magnetic order."}, "notes": ["The moments are spins alone, and a site's is that within a sphere whose radius is about 0.4 of its atom's shortest bond.", "A label such as O2 counts that element's sites, in the structure's order.", "The values with spin–orbit coupling rest on a further run, with no atom moved and the spins started along c. All the others leave it out. A small change in an actinide's spin doesn't show that the coupling matters little.", "A partly filled 5f shell has several states in r²SCAN, and a calculation can end in one that is up to 0.1 eV per atom above the lowest, with another gap and another ranking of the magnetic orders.", "The moments on neptunium are the spins alone, without the orbital moment, which opposes the spin and is usually as large or larger. The real moments on neptunium, and their order, may be quite different, or they may vanish.", "r²SCAN puts the filled 5f levels of neptunium too high and the empty ones too low, so the real gap may be much wider than r²SCAN's, as it was by 1.5 to 2 eV in our tests of three dioxides.", "With spin–orbit coupling a gap in r²SCAN is usually too narrow, so it needn't be nearer the real one than the gap without."], "caution": "Some of these results are doubtful; see the notes after them.", "structure": {"cell": {"a": 5.426, "b": 4.967, "c": 6.164, "beta": 111.75}, "sites": [["Cu", "2a", 0, 0, 0], ["Np", "2d", 0.5, 0, 0.5], ["O", "4e", 0.1884, 0.205, 0.4245], ["O", "4e", 0.3294, 0.6822, 0.6612]], "relaxed_in": "r²SCAN", "starting_structure": "a calculated one, made by putting other elements into a structure from the Materials Project or the Crystallography Open Database and relaxing it with the learned potential PET-OMat"}, "values": {"magnetic_order": "antiferromagnetic", "kind_of_order_is_decided_in_this_method": true, "net_moment_μB_per_formula_unit": 0.0, "site_moments_μB": {"Cu": [0.63, -0.63], "Np": [0.99, -0.99], "O2": [0.08, -0.08]}, "with_spin_orbit": {"sizes_of_spin_moments_μB": {"Cu": 0.63, "Np": 0.91}}, "without_it_on_the_same_k_points": {"sizes_of_spin_moments_μB": {"Cu": 0.63, "Np": 0.99}}, "list_of_orders": [{"order": "the ground state's order (spins opposed in all of the Cu–Np pairs at 3.27 Å, none at 3.68 Å and all of the Cu–Cu pairs at 3.96 Å)", "energy_meV_per_magnetic_atom": -2.4}, {"order": "spins opposed in half of the Cu–Np pairs at 3.27 Å, none at 3.68 Å and half of the Cu–Cu pairs at 3.96 Å", "energy_meV_per_magnetic_atom": -0.9}, {"order": "parallel spins", "energy_meV_per_magnetic_atom": 0}, {"order": "spins opposed in none of the Cu–Np pairs at 3.27 Å, all at 3.68 Å and all of the Cu–Cu pairs at 3.96 Å", "energy_meV_per_magnetic_atom": 27}, {"order": "Cu opposed to Np (spins opposed in all of the Cu–Np pairs at 3.27 Å, all at 3.68 Å and none of the Cu–Cu pairs at 3.96 Å)", "energy_meV_per_magnetic_atom": 31}]}, "ground_state": {"method": "r²SCAN", "program": "dft", "energy_above_hull_meV_per_atom": 0}, "notes_on_the_results": {"notes": ["By their coarse meshes of k-points, the list's energies can be several meV off.", "Spins are opposed in all of the Cu–Np pairs at 3.27 Å and in none at 3.68 Å. The spins form alternating (001) layers, 2.9 Å apart. The pairs that O bridges at over 140° are Cu–O–Np at 3.68 Å (149°), all parallel.", "This is the lowest state found from 21 collinear starts. The list's distances and energies, per Cu or Np atom, are from rougher runs with fewer k-points, on the structure relaxed from parallel spins. With the two compared states relaxed and with the full k-points, this state lies 2.5 meV per Cu or Np atom below parallel spins. The list leaves out further states, from +1.2 up."]}}